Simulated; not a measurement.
{"formula": "CaMg2WN4", "space_group": "Pmn2_1", "property": "spontaneous polarisation and its reversal", "method": {"name": "r²SCAN, by the Berry phase along a path from a relaxed non-polar structure, at 0 K", "program": "The DFT code, with our own scripts for that structure, the path, the branch and the barrier", "known_error": "In our tests on 22 ferroelectric phases, the polarisation at 0 K was typically 28% from the one measured at finite temperature and usually too high, by half or more in all five with barriers under 5 meV per atom. At worst it was 6.6 times the measured one in SrBi₂Ta₂O₉ and 3.5 times in Sn₂P₂S₆, or 1.9 and 2.3 times other published values, which we took up only after seeing those misses. No measurement tests the barrier or the field."}, "notes": ["The polarisation is the change from the reference, a non-polar structure halfway to the reversed crystal, on the one branch that the Berry phase follows over 7 points of a path from there to the crystal, which are interpolated and not relaxed. It is the charge that this route carries, and one that moves other atoms, or turns whole molecules, can give another size or the opposite sign.", "The reference was relaxed with its symmetry held, and is given with its own axes, origin and order of sites.", "The shifts of the crystal's sites run from the reference to the crystal, and are measured from the mean of the N atoms.", "The reference is the top of the path. Another route could be easier.", "The ideal field comes from the path's steepest slope of the energy against the polarisation, with the whole crystal turning over at once. Real crystals switch at far lower fields, by moving the walls between domains, if they don't break down first.", "The search went on to far references, which take a large shear, or a shift of over 1.2 Å for some atom or 0.56 Å as a root mean square.", "Of six far references that were found, DFT was given only the two that a learned potential, PET-OMat, chose after relaxing each itself. No value here is the potential's.", "References were sought only in the crystal's primitive cell. An antipolar order that needs a larger cell wasn't tried, and could lie far lower, even below the crystal.", "The values leave out spin–orbit coupling.", "The remaining notes are on the crystal's structure and ground state.", "The gap in r²SCAN is typically 20 to 30% too narrow, by our tests."], "values": {"spontaneous_polarisation_μC_per_cm2": 101, "switching_barrier_upper_bound_meV_per_atom": 123, "polar_well_depth_upper_bound_meV_per_atom": 123, "ideal_switching_field_upper_bound_MV_per_cm": 31.8, "its_components_along_the_axes_μC_per_cm2": {"c": -101}, "quanta_between_branches_μC_per_cm2": {"c": 38.1}, "shifts_along_the_polarisation_Å": {"Ca": 0.48, "Mg": 0.57, "W": 0.61, "N1": 0.26, "N2": -0.2, "N3": -0.03}, "reference_band_gap_eV": 1.57, "reference_energy_above_the_crystal_meV_per_atom": 123, "reference_structure": {"space_group": "Pmmn", "origin_choice": 2, "cell": {"a": 4.385, "b": 7.87, "c": 5.929}, "sites": [["Ca", "2a", 0.25, 0.25, 0.2078], ["Mg", "4e", 0.25, 0.0054, 0.6812], ["W", "2b", 0.25, 0.75, 0.1824], ["N", "2a", 0.25, 0.25, 0.8101], ["N", "2b", 0.25, 0.75, 0.8647], ["N", "4e", 0.25, 0.5378, 0.3302]]}}, "structure": {"cell": {"a": 7.197, "b": 5.845, "c": 5.335}, "sites": [["Ca", "2a", 0, 0.1694, 0], ["Mg", "4b", 0.2469, 0.3308, 0.4832], ["W", "2a", 0, 0.8134, 0.474], ["N", "2a", 0, 0.1323, 0.5401], ["N", "2a", 0, 0.7845, 0.1272], ["N", "4b", 0.2122, 0.6686, 0.5949]], "relaxed_in": "r²SCAN", "starting_structure": "a calculated one from the Alexandria database"}, "ground_state": {"method": "r²SCAN", "program": "dft", "energy_above_hull_meV_per_atom": 1, "magnetic_order": "none"}, "notes_on_the_results": {"notes": ["The path has a gap at every point that was calculated.", "A far one, in space group I4/mmm, lies 294 meV per atom above the crystal. It gives no polarisation, since it has no gap, or one under 0.15 eV, in r²SCAN (whose gaps are usually too narrow).", "A far one, in space group Pmna, lies 656 meV per atom above the crystal. It gives no polarisation, since it has no gap, or one under 0.15 eV, in r²SCAN (whose gaps are usually too narrow)."]}, "run_times": {"this_property": ["r²SCAN relaxation, 4 runs (16 atoms): from 13 s (54 k-points, 2 steps) to 30 s (48 k-points, 12 steps) on 4 vCPUs (AMD EPYC), summing to 91 s.", "r²SCAN relaxation, 2 runs (16 atoms): 11 s (216 k-points, 5 steps) and 14 s (200 k-points, 6 steps) on 16 vCPUs (AMD EPYC).", "r²SCAN single point, 2 runs (16 atoms): 17 s (200 k-points) and 17 s (486 k-points) on 4 vCPUs (AMD EPYC).", "r²SCAN single point (16 atoms, 432 k-points): 13 s on 16 vCPUs (AMD EPYC).", "r²SCAN single point with band energies (16 atoms, 54 k-points, bands at 79 k-points): 8 s on 16 vCPUs (AMD EPYC).", "r²SCAN single point with band energies (16 atoms, 54 k-points, bands at 16 k-points): 11 s on 4 vCPUs (AMD EPYC).", "r²SCAN single point with Berry-phase polarisation, 7 runs (16 atoms, 240 k-points): 25 to 36 s each on 4 vCPUs (AMD EPYC), summing to 3.5 min.", "The learned potential PET-OMat, screening of polarisation-switching paths (16 atoms, 6 paths): 28 s on 4 vCPUs (AMD EPYC).", "Together these used 37 vCPU-minutes."]}}